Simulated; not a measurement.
{"formula": "Ni7Pt", "space_group": "Fm-3m", "property": "vacancy", "of": {"defect": "Pt vacancy", "charge": 0}, "method": {"name": "r²SCAN supercell, relaxed in a fixed cell", "program": "dft", "known_error": "In 25 pure metals the vacancy's energy was 0.3 eV from the measured one on average and up to 1.1 eV off; no alloy or metallic compound was checked, and of magnetic compounds only two oxides, whose O vacancies were 0.3 and 0.9 eV too high."}, "notes": ["It is in a ferromagnetic supercell of 64 atoms that repeats every 10.1 Å.", "In the compound the chemical potential of Pt is at most its element's, and wherever it is lower, the vacancy costs less by as much.", "The values leave out spin–orbit coupling.", "The remaining notes are on the crystal's structure and ground state.", "r²SCAN can give a metal moments that are too large, or that the real one lacks, and can choose the wrong order."], "values": {"formation_energy_with_its_atom_put_in_its_element_eV": 2.37, "the_same_with_no_atom_moved_eV": 2.6, "element_as": "fcc Pt (space group Fm-3m)", "change_of_net_moment_muB": 0.4}, "structure": {"cell": {"a": 7.119}, "sites": [["Ni", "4a", 0, 0, 0], ["Ni", "24d", 0, 0.25, 0.25], ["Pt", "4b", 0.5, 0.5, 0.5]], "relaxed_in": "r²SCAN", "starting_structure": "a calculated one from the Alexandria database"}, "ground_state": {"method": "r²SCAN", "program": "dft", "energy_above_hull_meV_per_atom": 10, "magnetic_order": "ferromagnetic"}, "notes_on_the_results": {"notes": ["Relaxing moves the nearest atoms: 12 Ni by 0.06 Å inwards on average.", "The final run's finer k-points raised the vacancy's energy by 0.12 eV, which is included. A learned potential (PET-OMat) gave DFT its first guess, and found no other low minimum by pushing the atoms around this vacancy."]}, "run_times": {"this_property": ["The learned potential PET-OMat, relaxations of a supercell with a vacancy (63 atoms, 1 defect position): 28 s on 16 vCPUs (AMD EPYC).", "r²SCAN relaxation in a fixed cell, 2 runs (3×3×3 k-mesh, spin-polarised, 4 steps): 48 s (63 atoms) and 57 s (64 atoms) on 16 vCPUs (AMD EPYC).", "r²SCAN single point, 3 runs (spin-polarised): from 7 s (8 atoms, 6×6×6 k-mesh) to 62 s (63 atoms, 3×3×3 k-mesh) on 4 vCPUs, summing to 85 s.", "r²SCAN single point (63 atoms, 6×6×6 k-mesh, spin-polarised): 6 s on one H100 GPU.", "Together these used 41 vCPU-minutes and 6 s of an H100.", "Its runs, timed or not, include those on the perfect crystal, but not any shared ones behind its element's energy."]}}